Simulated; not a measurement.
{"formula": "C22H32MnN12O10", "space_group": "P-1", "property": "relaxed structure and formation energy", "method": {"name": "r²SCAN+rVV10", "program": "dft", "known_error": "On molecular and organic crystals with hydrogen in our tests, none with a Hubbard U, it put 14 formation energies 0.1 eV per atom below their measured enthalpies, and made volumes 5% too small, on average. Its competing phases and elements may have used any of our builds. Put on one zero, their energies agreed within 0.13 meV per atom in nine of ten, but about one magnetic run in fifty ended in another state."}, "notes": ["The hull is built from a list of measured and predicted phases of these elements, in the same method. Most of those were relaxed by a learned potential and then loosely by DFT, which in a few left the potential's cell as it was.", "In our tests the cohesive energies of 22 transition metals missed by 0.4 eV per atom on average, and a compound carries its elements' errors in proportion.", "The formation energy leaves out zero-point energy, which matters with so much hydrogen.", "The cohesive energy is relative to free atoms, and not to free molecules.", "An organic compound can lie far above the hull and still keep, since its bonds change only over high barriers.", "The groups are judged by their atoms' distances, and leave out bonds to metals.", "A label such as C1 counts that element's sites, in the structure's order.", "The formation energy is relative to antiferromagnetic δ-Mn (lower in r²SCAN+rVV10 than its usual form), graphite, O₂ molecules, N₂ molecules and H₂ molecules.", "Our list of phases has no other structure of this formula, so none was compared.", "Without a U, the gap in r²SCAN+rVV10 of a compound with moments on an open d shell can be several times too narrow.", "r²SCAN+rVV10 can choose the wrong magnetic order, or give one to a crystal that really has none."], "caution": "Some of these results are doubtful; see the notes after them.", "structure": {"cell": {"a": 8.412, "b": 8.766, "c": 10.87, "alpha": 110.21, "beta": 107.62, "gamma": 102.61}, "sites": [["Mn", "1a", 0, 0, 0], ["C", "2i", 0.0697, 0.2838, 0.452], ["C", "2i", 0.1157, 0.4934, 0.8877], ["C", "2i", 0.1841, 0.1698, 0.6231], ["C", "2i", 0.2567, 0.4595, 0.9646], ["C", "2i", 0.2873, 0.637, 0.8065], ["C", "2i", 0.3327, 0.1319, 0.6923], ["C", "2i", 0.3627, 0.2635, 0.4978], ["C", "2i", 0.3325, 0.7362, 0.4488], ["C", "2i", 0.4225, 0.5163, 0.96], ["C", "2i", 0.4346, 0.6049, 0.8757], ["C", "2i", 0.486, 0.1642, 0.6675], ["O", "2i", 0.0441, 0.1501, 0.6402], ["O", "2i", 0.0739, 0.9227, 0.1728], ["O", "2i", 0.1266, 0.277, 0.1617], ["O", "2i", 0.2486, 0.0114, 0.9874], ["O", "2i", 0.3708, 0.3168, 0.4085], ["N", "2i", 0.1287, 0.5826, 0.8113], ["N", "2i", 0.2118, 0.2371, 0.5282], ["N", "2i", 0.3598, 0.0641, 0.7881], ["N", "2i", 0.3973, 0.8827, 0.2535], ["N", "2i", 0.4796, 0.9433, 0.1815], ["N", "2i", 0.5031, 0.2291, 0.5728], ["H", "2i", -0.0154, 0.4462, 0.887], ["H", "2i", 0.0206, 0.7116, 0.4948], ["H", "2i", 0.0026, 0.8131, 0.6603], ["H", "2i", 0.0107, 0.896, 0.2294], ["H", "2i", 0.0359, 0.3228, 0.1844], ["H", "2i", 0.1278, 0.4106, 0.457], ["H", "2i", 0.188, 0.9039, 0.2071], ["H", "2i", 0.211, 0.2888, 0.2524], ["H", "2i", 0.2331, 0.3881, 0.0251], ["H", "2i", 0.2675, 0.8242, 0.4266], ["H", "2i", 0.2836, 0.0281, 0.9126], ["H", "2i", 0.2973, 0.712, 0.746], ["H", "2i", 0.2423, 0.6019, 0.3758], ["H", "2i", 0.3437, 0.9905, 0.052], ["H", "2i", 0.3664, 0.7577, 0.5597], ["H", "2i", 0.4422, 0.3463, 0.134]], "relaxed_in": "r²SCAN+rVV10", "before_relaxation": {"source": "a measured one from the Crystallography Open Database", "space_group": "P-1", "cell": {"a": 8.557, "b": 9.166, "c": 10.95, "alpha": 108.65, "beta": 108.13, "gamma": 101.43}, "sites": [["Mn", "1a", 0, 0, 0], ["C", "2i", 0.0552, 0.2821, 0.4629], ["C", "2i", 0.1219, 0.4939, 0.8895], ["C", "2i", 0.1789, 0.167, 0.628], ["C", "2i", 0.2617, 0.4584, 0.962], ["C", "2i", 0.2862, 0.6408, 0.8152], ["C", "2i", 0.3292, 0.1311, 0.6947], ["C", "2i", 0.3476, 0.2689, 0.5048], ["C", "2i", 0.3529, 0.7294, 0.4486], ["C", "2i", 0.4226, 0.5166, 0.9607], ["C", "2i", 0.4315, 0.6081, 0.8824], ["C", "2i", 0.4764, 0.1662, 0.6691], ["O", "2i", 0.0418, 0.1423, 0.644], ["O", "2i", 0.0803, 0.9221, 0.1706], ["O", "2i", 0.1158, 0.2582, 0.1542], ["O", "2i", 0.2467, 0.014, 0.9884], ["O", "2i", 0.3503, 0.3249, 0.4188], ["N", "2i", 0.1319, 0.5869, 0.8182], ["N", "2i", 0.2008, 0.2381, 0.5367], ["N", "2i", 0.3608, 0.0625, 0.7889], ["N", "2i", 0.4033, 0.8791, 0.2547], ["N", "2i", 0.4802, 0.9426, 0.1827], ["N", "2i", 0.4885, 0.2353, 0.5768], ["H", "2i", 0.01, 0.451, 0.8906], ["H", "2i", 0.0147, 0.6937, 0.4804], ["H", "2i", 0.0201, 0.8117, 0.6299], ["H", "2i", 0.033, 0.905, 0.223], ["H", "2i", 0.04, 0.295, 0.173], ["H", "2i", 0.1033, 0.3818, 0.4492], ["H", "2i", 0.1796, 0.913, 0.202], ["H", "2i", 0.185, 0.27, 0.2325], ["H", "2i", 0.2452, 0.394, 0.014], ["H", "2i", 0.264, 0.7577, 0.3869], ["H", "2i", 0.28, 0.028, 0.928], ["H", "2i", 0.2988, 0.7058, 0.7631], ["H", "2i", 0.3079, 0.6099, 0.4276], ["H", "2i", 0.326, 0.989, 0.037], ["H", "2i", 0.3788, 0.7972, 0.548], ["H", "2i", 0.46, 0.3524, 0.1251]]}}, "values": {"formation_energy_eV_per_atom": -0.376, "energy_above_hull_meV_per_atom": 181, "cohesive_energy_eV_per_atom": 4.71, "band_gap_eV": 1.38, "gap_is_direct": true, "least_direct_gap_eV": 1.38, "density_g_per_cm3": 1.69, "volume_Å3_per_atom": 8.68, "magnetic_order": "ferromagnetic", "kind_of_order_is_decided_in_this_method": false, "net_moment_μB_per_formula_unit": 5.0, "covalent_groups_of_non_metals_per_formula_unit": {"C6H6N5O2": 2, "C10H8N2": 1, "H2O": 6}, "dimensions_of_bonding": 0, "is_polar": false, "nearest_neighbours_Å": {"O–H": 0.98, "C–H": 1.08, "C–O": 1.23, "N–N": 1.31, "C–N": 1.33, "C–C": 1.38, "Mn–O": 2.12}, "neighbours": {"Mn": "6 O (2 at 2.12, 2 at 2.17 and 2 at 2.22 Å) [MnO₆ octahedron]", "C1 and C8": "3 H at 1.09 Å and 1 N at 1.46 Å", "C2 and C5": "1 H at 1.09 Å, 1 N at 1.33 to 1.34 Å and 1 C at 1.38 to 1.39 Å (N–C–C 123 to 124°)", "C3": "1 O at 1.23 Å, 1 N at 1.40 Å and 1 C at 1.42 Å", "C4 and C10": "1 H at 1.08 Å and 2 C at 1.38 to 1.40 Å (C–C–C 119°)", "C6": "1 N at 1.35 Å and 2 C at 1.38 and 1.42 Å", "C7": "1 O at 1.23 Å and 2 N at 1.38 and 1.40 Å", "C9": "3 C (2 at 1.40 and 1 at 1.48 Å)", "C11": "2 N at 1.33 and 1.37 Å and 1 C at 1.38 Å", "O1 and O5": "1 C at 1.23 Å", "O2, O3 and O4": "2 H at 0.98 to 0.99 Å (106 to 110° apart) and 1 Mn at 2.12 to 2.22 Å", "N1": "2 C at 1.33 and 1.34 Å (117° apart)", "N2 and N6": "3 C at 1.37 to 1.46 Å", "N3 and N4": "1 N at 1.31 to 1.35 Å and 1 C at 1.33 to 1.35 Å (N–N–C 105 to 107°)", "N5": "2 N at 1.31 and 1.35 Å (112° apart)", "H1, H2, H3, H6, H9, H10, H12, H13, H15 and H16": "1 C at 1.08 to 1.09 Å", "H4": "1 O at 0.98 Å, facing 1 O at 1.76 Å (O–H···O 164°)", "H5, H11 and H14": "1 O at 0.99 Å, facing 1 N at 1.75 to 1.77 Å (O–H···N 166 to 176°)", "H7": "1 O at 0.99 Å, facing 1 N at 1.75 Å (O–H···N 172°)", "H8": "1 O at 0.98 Å, facing 1 O at 1.71 Å (O–H···O 176°)"}, "lowest_mixture_of_other_formulas": [{"formula": "NH4CH2O2N", "space_group": "Ibam", "share_of_atoms": 0.619, "formation_energy_eV_per_atom": -0.731, "structure_is_from": "the Materials Project"}, {"formula": "C", "share_of_atoms": 0.216}, {"formula": "NH3", "space_group": "P2_13", "share_of_atoms": 0.069, "formation_energy_eV_per_atom": -0.365, "structure_is_from": "the Materials Project"}, {"formula": "C3H6N6", "space_group": "P2_1/c", "share_of_atoms": 0.065, "formation_energy_eV_per_atom": -0.23}, {"formula": "Mn3O4", "space_group": "I4_1/amd", "share_of_atoms": 0.03, "formation_energy_eV_per_atom": -2.125}], "energy_above_that_mixture_meV_per_atom": 181}, "measured": ["Measured at 298 K: a = 8.557 Å, b = 9.166 Å, c = 10.950 Å, α = 108.65°, β = 108.13° and γ = 101.43° (Dalton Transactions, 2012; COD 3000004). The relaxed volume is 8.4% smaller. In the measured cell, the relaxed fractional coordinates put every atom but H within 0.25 Å of its measured place, and every H within 0.64 Å. A measured place of H is often rough, above all where it was found with X-rays, which hardly see H and put it too near the atom that it is bonded to."], "notes_on_the_results": {"notes": ["DFT reaches this structure both by itself and after a learned potential has taken the relaxation's first steps. No distortion of lower symmetry was looked for, except any that an order of spins or orbitals brings, so the crystal may be unstable against one.", "Its volume ends 8% smaller than in the measured structure from which it began. The calculation leaves out thermal and zero-point expansion.", "The strongest bonds, judged by their lengths, form separate C₁₀H₈N₂, MnO₆H₁₂ and C₆H₆O₂N₅ groups, and the shortest contact between those is O–H at 1.71 Å. Between atoms other than H it is O–O at 2.69 Å.", "The magnetic order is undecided, since the lowest states are too close to rank with confidence. The spins lie 8.4 Å or more apart and hardly couple, so they would be paramagnetic at all but the lowest temperatures.", "The band gap is direct, at the zone-boundary point k = (0.5, 0, 0). Both edges of the gap belong to the majority spin. The valence bands are as high at the zone-boundary point k = (0.5, −0.5, 0), to within 0.01 eV. The conduction bands are as low at the zone-boundary point k = (0.5, 0, −0.5), to within 0.01 eV. Here k is in the reciprocal axes of the conventional cell."]}, "run_times": {"relaxation_and_ground_state": ["The learned potential PET-OMat, first guess at the structure, which DFT may not use (77 atoms): 83 s on 4 vCPUs (AMD EPYC).", "r²SCAN+rVV10 single point, 15 runs (spin-polarised): from 10 s (77 atoms, 12 k-points, light settings) to 1.9 min (77 atoms, 80 k-points) on 16 vCPUs, summing to 7.5 min.", "r²SCAN+rVV10 relaxation, 7 runs (spin-polarised): from 14 s (77 atoms, 12 k-points, 2 steps) to 4.0 min (154 atoms, 40 k-points, 2 steps) on 16 vCPUs, summing to 9.6 min.", "r²SCAN+rVV10 single point with band energies, 2 runs (77 atoms, 80 k-points, spin-polarised): 89 s (bands at 67 k-points) and 2.1 min (bands at 98 k-points) on 16 vCPUs (AMD EPYC).", "Together these used 5.6 vCPU-hours."]}}